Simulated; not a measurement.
{"formula": "SeO2", "space_group": "Cc", "property": "phonon spectrum", "method": {"name": "harmonic phonons by finite displacements in r²SCAN+rVV10", "program": "Our DFT code for the forces and phonopy 4.13 for the interpolation, with our own scripts for the force constants and sums", "known_error": "In our tests of r²SCAN, 11 of 136 crystals with a measured structure had an imaginary mode, and in 7 crystals whose lowest mode was at 20i to 73i cm⁻¹, VASP's lay within 9 cm⁻¹ of it."}, "notes": ["The force constants are from frozen waves at 6 distinct wavevectors, on a superlattice that is at least 8 Å across.", "The LO–TO splitting is from Born charges and ε∞ found by perturbation theory in our DFT code with r²SCAN.", "The optical frequencies at Γ are without the shift of the longitudinal modes.", "The zone's boundary is listed only where a wave doubles the cell.", "The dispersion's lines are in the reciprocal axes of the conventional cell, and run from Γ up to the wave that doubles the primitive cell. A point with * is interpolated, which is least sure for the lowest branches, and can make a real mode imaginary. At ζ = 0 the longitudinal modes have their shift for that direction. On a superlattice under 10 Å across, a low mode with * can be off by half or more, as one was in our test of HfVGe.", "A negative frequency is an imaginary one.", "Wavevectors q are in the reciprocal axes of the conventional cell. After ≡ comes the shortest equivalent one.", "The remaining notes are on the crystal's structure and ground state.", "The gap in r²SCAN+rVV10 is typically 20 to 30% too narrow, by our tests."], "caution": "Some of these results are doubtful; see the notes after them.", "structure": {"cell": {"a": 7.86, "b": 13.473, "c": 4.002, "beta": 118.87}, "sites": [["Se", "4a", 0, 0.143, 0], ["Se", "4a", 0.0481, 0.3786, 0.2075], ["O", "4a", -0.0029, 0.255, 0.2801], ["O", "4a", 0.2513, 0.346, 0.1241], ["O", "4a", 0.3918, 0.0973, 0.2674], ["O", "4a", 0.4857, 0.4327, 0.7954]], "relaxed_in": "r²SCAN+rVV10", "starting_structure": "a calculated one from the Alexandria database"}, "values": {"has_imaginary_modes": true, "most_imaginary_frequency_cm-1": -33, "most_imaginary_at": "q = (1, 0, 0) ≡ (0, 1, 0)", "highest_frequency_cm-1": 974, "optical_frequencies_at_gamma_cm-1": [42, 47, 73, 92, 92, 104, 114, 124, 130, 158, 198, 237, 256, 282, 287, 301, 304, 315, 327, 357, 383, 432, 462, 523, 527, 544, 594, 645, 672, 924, 925, 957, 958], "highest_longitudinal_frequency_at_gamma_cm-1": 973, "frequencies_at_zone_boundary_cm-1": {"q = (1, 0, 0) ≡ (0, 1, 0)": [-33, -3, 36, 49, 53, 63, 75, 87, 100, 118, 133, 138, 165, 197, 239, 256, 281, 293, 294, 314, 322, 325, 360, 385, 427, 486, 519, 530, 544, 614, 648, 720, 924, 928, 959, 966], "q = (1/2, 1/2, 0)": [32, 38, 42, 50, 52, 63, 82, 94, 101, 114, 138, 144, 178, 180, 261, 264, 279, 286, 298, 307, 323, 333, 363, 364, 450, 473, 538, 541, 578, 597, 671, 713, 926, 935, 958, 961], "q = (1, 0, 1/2)": [33, 33, 66, 66, 82, 82, 96, 96, 107, 107, 133, 133, 173, 173, 261, 261, 280, 280, 291, 291, 317, 317, 352, 352, 434, 434, 543, 543, 563, 563, 642, 642, 936, 936, 971, 971], "q = (1/2, 1/2, 1/2)": [38, 45, 51, 64, 71, 84, 94, 98, 110, 112, 120, 128, 156, 187, 236, 260, 282, 283, 290, 299, 311, 318, 340, 374, 427, 451, 516, 522, 552, 583, 626, 635, 934, 935, 970, 972], "q = (0, 0, 1/2)": [44, 44, 64, 64, 79, 79, 99, 99, 103, 103, 135, 135, 172, 172, 257, 257, 282, 282, 296, 296, 316, 316, 352, 352, 435, 435, 541, 541, 563, 563, 643, 643, 936, 936, 971, 971]}, "dispersion_cm-1": {"(ζ, 0, 0)": {"ζ = 0": [0, 0, 0, 42, 49, 73, 92, 92, 108, 114, 124, 130, 158, 199, 256, 274, 282, 287, 303, 304, 315, 338, 358, 383, 462, 464, 527, 544, 593, 605, 645, 709, 924, 938, 957, 958], "ζ = 1/2*": [-21, 33, 49, 50, 58, 68, 77, 96, 102, 115, 139, 142, 177, 181, 261, 265, 280, 286, 296, 308, 322, 335, 363, 364, 454, 471, 539, 540, 579, 601, 665, 714, 926, 935, 958, 960], "ζ = 1": [-33, -3, 36, 49, 53, 63, 75, 87, 100, 118, 133, 138, 165, 197, 239, 256, 281, 293, 294, 314, 322, 325, 360, 385, 427, 486, 519, 530, 544, 614, 648, 720, 924, 928, 959, 966]}, "(0, ζ, 0)": {"ζ = 0": [0, 0, 0, 47, 49, 74, 92, 95, 104, 114, 124, 130, 167, 198, 237, 256, 287, 287, 301, 313, 316, 327, 357, 383, 432, 488, 523, 527, 544, 594, 672, 720, 925, 928, 958, 967], "ζ = 1/2*": [-22, 20, 29, 40, 49, 70, 84, 89, 103, 115, 130, 134, 166, 198, 238, 256, 284, 289, 299, 313, 318, 326, 359, 384, 430, 487, 520, 529, 544, 602, 662, 720, 924, 928, 958, 967], "ζ = 1": [-33, -3, 36, 49, 53, 63, 75, 87, 100, 118, 133, 138, 165, 197, 239, 256, 281, 293, 294, 314, 322, 325, 360, 385, 427, 486, 519, 530, 544, 614, 648, 720, 924, 928, 959, 966]}, "(0, 0, ζ)": {"ζ = 0": [0, 0, 0, 42, 48, 73, 92, 92, 106, 114, 125, 130, 158, 198, 250, 256, 282, 287, 304, 307, 315, 333, 358, 383, 452, 462, 527, 527, 563, 593, 645, 689, 924, 940, 957, 974], "ζ = 1/24*": [-15, 5, 20, 42, 48, 74, 92, 92, 107, 113, 125, 130, 158, 198, 250, 256, 282, 287, 304, 307, 315, 333, 358, 383, 452, 461, 527, 528, 563, 593, 645, 689, 924, 940, 957, 974], "ζ = 1/4*": [11, 27, 41, 57, 80, 82, 93, 94, 106, 109, 131, 133, 158, 191, 250, 258, 280, 284, 299, 304, 313, 329, 350, 370, 444, 448, 531, 533, 564, 586, 639, 672, 929, 938, 963, 973], "ζ = 1/2": [44, 44, 64, 64, 79, 79, 99, 99, 103, 103, 135, 135, 172, 172, 257, 257, 282, 282, 296, 296, 316, 316, 352, 352, 435, 435, 541, 541, 563, 563, 643, 643, 936, 936, 971, 971]}}, "density_of_states": {"bin_width_cm-1": 50, "percent_of_modes": [6, 14, 11, 6, 1, 14, 9, 4, 3, 2, 6, 5, 3, 2, 1, 0, 0, 0, 6, 6], "percent_imaginary": 2.3}, "mean_frequency_cm-1": null, "zero_point_energy_meV_per_atom": null, "vibrational_entropy_J_per_K_mol_atoms": null, "isochoric_heat_capacity_J_per_K_mol_atoms": null}, "ground_state": {"method": "r²SCAN+rVV10", "program": "our DFT code", "energy_above_hull_meV_per_atom": 59, "magnetic_order": "none"}, "notes_on_the_results": {"notes": ["There are imaginary modes at 1 of the 6 wavevectors that were calculated. The lowest calculated mode is 33i cm⁻¹ at the zone-boundary point q = (1, 0, 0) ≡ (0, 1, 0). It has 62% of its kinetic energy on Se and 38% on O. O moves furthest. So the crystal would distort at 0 K, unless zero-point motion prevents it. Heat can make such a structure stable, which harmonic phonons can't show.", "The sums over the modes don't count as values, since they need every mode to be real. With every imaginary mode, which is 2.3% of all, taken as a real one of the same size, the sums over the zone give a mean frequency of 349 cm⁻¹, a zero-point energy of 65.0 meV per atom, and at 298 K an entropy of 25.8 and a heat capacity of 19.1 J/(K·mol of atoms). The lowest gap in the spectrum runs from 144 to 154 cm⁻¹.", "The remaining notes are on the crystal's structure and ground state.", "The crystal lies 59 meV per atom above another structure of this formula, a measured one (COD 9008418) in space group P4_2/mbc."]}, "run_times": {"this_property": ["Our DFT code, r²SCAN+rVV10 single point (12 atoms, 96 k-points): 11 s on 4 vCPUs (AMD EPYC).", "Our DFT code, r²SCAN+rVV10 single point, 162 runs: from 5 s (12 atoms, 96 k-points) to 40 s (24 atoms, 48 k-points) on 16 vCPUs, summing to 32 min.", "Our DFT code, r²SCAN DFPT permittivity and Born charges with their ground state (12 atoms, 54 k-points, further k-points of its own for the field's response): 12 s on 16 vCPUs (AMD EPYC).", "phonopy, phonon spectrum and thermal properties from given force constants (12 atoms): 5 s on 4 vCPUs (AMD EPYC).", "phonopy, phonon density of states from given force constants (12 atoms): 3 s on 4 vCPUs (AMD EPYC).", "phonopy, phonon dispersion from given force constants (12 atoms): 1 s on 4 vCPUs (AMD EPYC).", "Together these used 8.6 vCPU-hours."]}}